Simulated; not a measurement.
{"formula": "Cu3Mo2O9", "space_group": "Pnma", "property": "infrared spectrum", "method": {"name": "r²SCAN, from the harmonic vibrations at Γ and the Born charges, with those charges from Berry phases, and with the electronic permittivity in HSE06", "program": "dft", "known_error": "In our tests of r²SCAN on 200 measured infrared and Raman lines of 41 crystals, half of the frequencies were within 1.6% and nine in ten within 7%, soft ones worst, but no intensity was compared with a measurement; none of those tests was on a magnet."}, "notes": ["In our tests HSE06's electronic permittivity was 5% below the measured one in MnO, and 7 to 25% below PBEsol+U's in four oxides.", "By symmetry, the optical modes are 24Ag + 15B1g + 24B2g + 15B3g, seen in Raman spectra alone; 26B1u + 17B2u + 26B3u, seen in infrared spectra alone; and 18Au, seen in neither.", "Only a few kinds of bond are examined in naming a mode's motion, so it may also stretch others.", "The magnetic order has less symmetry than the atoms, and the modes are averaged over its domains, so any splitting that it causes is left out.", "The lines are at their harmonic, transverse frequencies. Stability away from Γ wasn't calculated. Intensities are areas, averaged over directions and for a mole of the formula as it's written. A relative one has the largest as 100, and is null where symmetry forbids the line. Brackets give the direction of the field that is absorbed. Only the main shares of the kinetic energy are given.", "The remaining notes are on the crystal's structure and ground state.", "A real form can lie above another if it is made at high pressure or temperature. DFT can also misrank two forms, as r²SCAN puts rutile above anatase, and hcp Co above bcc.", "r²SCAN can choose the wrong magnetic order, or give one to a crystal that really has none."], "caution": "Some of these results are doubtful; see the notes after them.", "structure": {"cell": {"a": 7.777, "b": 6.835, "c": 14.597}, "sites": [["Cu", "4a", 0, 0, 0], ["Cu", "4c", 0.1561, 0.25, 0.1344], ["Cu", "4c", 0.3023, 0.25, 0.9327], ["Mo", "4c", 0.138, 0.25, 0.3813], ["Mo", "4c", 0.2493, 0.25, 0.6582], ["O", "4c", 0.0435, 0.25, 0.6069], ["O", "4c", 0.0932, 0.25, 0.0066], ["O", "4c", 0.1761, 0.25, 0.2624], ["O", "4c", 0.2232, 0.25, 0.7748], ["O", "4c", 0.4185, 0.25, 0.0976], ["O", "8d", 0.1279, 0.5373, 0.1231], ["O", "8d", 0.2312, 0.0358, 0.4309]], "relaxed_in": "r²SCAN", "starting_structure": "a measured one from the Crystallography Open Database"}, "values": {"infrared_active_lines": 69, "strongest_line_cm-1": 693, "its_intensity_km_per_mol": 1738, "total_intensity_km_per_mol": 9639, "highest_polar_longitudinal_frequency_cm-1": 1013, "lines": [{"frequency_cm-1": 19, "symmetry": "B2g", "relative_intensity": null, "raman_active": true, "kinetic_energy": "O 75%, Mo 19%"}, {"frequency_cm-1": 34, "symmetry": "B1u (∥ c)", "relative_intensity": 1, "raman_active": false, "kinetic_energy": "O 53%, Cu 34%"}, {"frequency_cm-1": 39, "symmetry": "B1u (∥ c)", "relative_intensity": 0, "raman_active": false, "kinetic_energy": "O 40%, Mo 38%, Cu 22%"}, {"frequency_cm-1": 50, "symmetry": "Au", "relative_intensity": null, "raman_active": false, "kinetic_energy": "Cu 39%, Mo 35%, O 26%"}, {"frequency_cm-1": 56, "symmetry": "Ag", "relative_intensity": null, "raman_active": true, "kinetic_energy": "Mo 43%, O 35%, Cu 21%"}, {"frequency_cm-1": 66, "symmetry": "B1g", "relative_intensity": null, "raman_active": true, "kinetic_energy": "O 39%, Mo 34%, Cu 27%"}, {"frequency_cm-1": 67, "symmetry": "Ag", "relative_intensity": null, "raman_active": true, "kinetic_energy": "Cu 55%, Mo 23%, O 22%"}, {"frequency_cm-1": 70, "symmetry": "B3g", "relative_intensity": null, "raman_active": true, "kinetic_energy": "O 66%, Cu 20%"}, {"frequency_cm-1": 72, "symmetry": "B1u (∥ c)", "relative_intensity": 0, "raman_active": false, "kinetic_energy": "O 71%, Cu 17%"}, {"frequency_cm-1": 72, "symmetry": "B2g", "relative_intensity": null, "raman_active": true, "kinetic_energy": "O 49%, Cu 29%, Mo 22%"}, {"frequency_cm-1": 73, "symmetry": "B3u (∥ a)", "relative_intensity": 0, "raman_active": false, "kinetic_energy": "Cu 55%, O 32%"}, {"frequency_cm-1": 74, "symmetry": "B3u (∥ a)", "relative_intensity": 0, "raman_active": false, "kinetic_energy": "Cu 39%, Mo 36%, O 24%"}, {"frequency_cm-1": 76, "symmetry": "B2g", "relative_intensity": null, "raman_active": true, "kinetic_energy": "Mo 44%, O 42%"}, {"frequency_cm-1": 83, "symmetry": "Au", "relative_intensity": null, "raman_active": false, "kinetic_energy": "Mo 37%, Cu 36%, O 27%"}, {"frequency_cm-1": 89, "symmetry": "B3g", "relative_intensity": null, "raman_active": true, "kinetic_energy": "Mo 44%, O 29%, Cu 27%"}, {"frequency_cm-1": 90, "symmetry": "B3u (∥ a)", "relative_intensity": 0, "raman_active": false, "kinetic_energy": "O 36%, Mo 35%, Cu 29%"}, {"frequency_cm-1": 90, "symmetry": "Ag", "relative_intensity": null, "raman_active": true, "kinetic_energy": "O 56%, Mo 31%"}, {"frequency_cm-1": 90, "symmetry": "B2u (∥ b)", "relative_intensity": 0, "raman_active": false, "kinetic_energy": "O 61%, Cu 38%"}, {"frequency_cm-1": 94, "symmetry": "Ag", "relative_intensity": null, "raman_active": true, "kinetic_energy": "Mo 47%, O 32%, Cu 21%"}, {"frequency_cm-1": 97, "symmetry": "B1g", "relative_intensity": null, "raman_active": true, "kinetic_energy": "O 88%"}, {"frequency_cm-1": 97, "symmetry": "B1u (∥ c)", "relative_intensity": 3, "raman_active": false, "kinetic_energy": "Cu 68%, Mo 19%"}, {"frequency_cm-1": 103, "symmetry": "B3g", "relative_intensity": null, "raman_active": true, "kinetic_energy": "O 60%, Mo 35%"}, {"frequency_cm-1": 105, "symmetry": "B2g", "relative_intensity": null, "raman_active": true, "kinetic_energy": "Cu 65%, Mo 21%"}, {"frequency_cm-1": 107, "symmetry": "B2u (∥ b)", "relative_intensity": 0, "raman_active": false, "kinetic_energy": "Mo 37%, Cu 34%, O 29%"}, {"frequency_cm-1": 108, "symmetry": "B1g", "relative_intensity": null, "raman_active": true, "kinetic_energy": "Mo 49%, O 31%, Cu 20%"}, {"frequency_cm-1": 110, "symmetry": "B3g", "relative_intensity": null, "raman_active": true, "kinetic_energy": "O 91%"}, {"frequency_cm-1": 116, "symmetry": "Au", "relative_intensity": null, "raman_active": false, "kinetic_energy": "O 60%, Cu 33%"}, {"frequency_cm-1": 124, "symmetry": "Au", "relative_intensity": null, "raman_active": false, "kinetic_energy": "Cu 63%, O 29%"}, {"frequency_cm-1": 125, "symmetry": "B2g", "relative_intensity": null, "raman_active": true, "kinetic_energy": "O 47%, Mo 34%, Cu 19%"}, {"frequency_cm-1": 125, "symmetry": "B3u (∥ a)", "relative_intensity": 1, "raman_active": false, "kinetic_energy": "Cu 47%, Mo 28%, O 25%"}, {"frequency_cm-1": 126, "symmetry": "B2u (∥ b)", "relative_intensity": 0, "raman_active": false, "kinetic_energy": "O 54%, Cu 35%"}, {"frequency_cm-1": 130, "symmetry": "B1g", "relative_intensity": null, "raman_active": true, "kinetic_energy": "O 74%, Cu 22%"}, {"frequency_cm-1": 131, "symmetry": "Ag", "relative_intensity": null, "raman_active": true, "kinetic_energy": "Cu 47%, O 43%"}, {"frequency_cm-1": 132, "symmetry": "B1u (∥ c)", "relative_intensity": 0, "raman_active": false, "kinetic_energy": "Cu 56%, Mo 25%, O 19%"}, {"frequency_cm-1": 134, "symmetry": "B2u (∥ b)", "relative_intensity": 0, "raman_active": false, "kinetic_energy": "Cu 59%, O 38%"}, {"frequency_cm-1": 134, "symmetry": "Au", "relative_intensity": null, "raman_active": false, "kinetic_energy": "O 57%, Cu 43%"}, {"frequency_cm-1": 136, "symmetry": "B2g", "relative_intensity": null, "raman_active": true, "kinetic_energy": "Cu 42%, Mo 38%, O 20%"}, {"frequency_cm-1": 141, "symmetry": "B3u (∥ a)", "relative_intensity": 0, "raman_active": false, "kinetic_energy": "Cu 51%, Mo 33%, O 16%"}, {"frequency_cm-1": 144, "symmetry": "B2g", "relative_intensity": null, "raman_active": true, "kinetic_energy": "O 48%, Mo 38%"}, {"frequency_cm-1": 146, "symmetry": "B1u (∥ c)", "relative_intensity": 0, "raman_active": false, "kinetic_energy": "Cu 56%, Mo 25%, O 20%"}, {"frequency_cm-1": 146, "symmetry": "Ag", "relative_intensity": null, "raman_active": true, "kinetic_energy": "Mo 45%, Cu 28%, O 27%"}, {"frequency_cm-1": 147, "symmetry": "B3u (∥ a)", "relative_intensity": 0, "raman_active": false, "kinetic_energy": "O 50%, Cu 42%"}, {"frequency_cm-1": 152, "symmetry": "Au", "relative_intensity": null, "raman_active": false, "kinetic_energy": "O 67%, Cu 31%"}, {"frequency_cm-1": 155, "symmetry": "B2u (∥ b)", "relative_intensity": 2, "raman_active": false, "kinetic_energy": "O 66%, Cu 27%"}, {"frequency_cm-1": 164, "symmetry": "Au", "relative_intensity": null, "raman_active": false, "kinetic_energy": "O 48%, Cu 41%"}, {"frequency_cm-1": 166, "symmetry": "B1g", "relative_intensity": null, "raman_active": true, "kinetic_energy": "O 90%"}, {"frequency_cm-1": 166, "symmetry": "B2u (∥ b)", "relative_intensity": 2, "raman_active": false, "kinetic_energy": "Cu 55%, O 41%"}, {"frequency_cm-1": 168, "symmetry": "B3u (∥ a)", "relative_intensity": 4, "raman_active": false, "kinetic_energy": "O 45%, Cu 42%"}, {"frequency_cm-1": 169, "symmetry": "B1u (∥ c)", "relative_intensity": 2, "raman_active": false, "kinetic_energy": "Mo 44%, O 36%, Cu 21%"}, {"frequency_cm-1": 170, "symmetry": "Ag", "relative_intensity": null, "raman_active": true, "kinetic_energy": "O 44%, Cu 35%, Mo 21%"}, {"frequency_cm-1": 172, "symmetry": "B3g", "relative_intensity": null, "raman_active": true, "kinetic_energy": "O 61%, Cu 37%"}, {"frequency_cm-1": 174, "symmetry": "B2g", "relative_intensity": null, "raman_active": true, "kinetic_energy": "Cu 47%, O 32%, Mo 22%"}, {"frequency_cm-1": 177, "symmetry": "Ag", "relative_intensity": null, "raman_active": true, "kinetic_energy": "O 75%, Cu 17%"}, {"frequency_cm-1": 188, "symmetry": "B1g", "relative_intensity": null, "raman_active": true, "kinetic_energy": "O 64%, Cu 32%"}, {"frequency_cm-1": 188, "symmetry": "B3u (∥ a)", "relative_intensity": 2, "raman_active": false, "kinetic_energy": "O 47%, Cu 27%, Mo 26%"}, {"frequency_cm-1": 189, "symmetry": "B2u (∥ b)", "relative_intensity": 0, "raman_active": false, "kinetic_energy": "O 64%, Cu 32%"}, {"frequency_cm-1": 190, "symmetry": "B1u (∥ c)", "relative_intensity": 0, "raman_active": false, "kinetic_energy": "O 44%, Cu 41%"}, {"frequency_cm-1": 200, "symmetry": "B1u (∥ c)", "relative_intensity": 0, "raman_active": false, "kinetic_energy": "Cu 70%, O 20%"}, {"frequency_cm-1": 202, "symmetry": "Au", "relative_intensity": null, "raman_active": false, "kinetic_energy": "O 71%, Cu 28%"}, {"frequency_cm-1": 202, "symmetry": "B3u (∥ a)", "relative_intensity": 2, "raman_active": false, "kinetic_energy": "Cu 53%, O 36%"}, {"frequency_cm-1": 205, "symmetry": "B3g", "relative_intensity": null, "raman_active": true, "kinetic_energy": "O 83%, Cu 16%"}, {"frequency_cm-1": 214, "symmetry": "B2g", "relative_intensity": null, "raman_active": true, "kinetic_energy": "Cu 57%, O 38%"}, {"frequency_cm-1": 214, "symmetry": "B3u (∥ a)", "relative_intensity": 0, "raman_active": false, "kinetic_energy": "Cu 66%, O 25%"}, {"frequency_cm-1": 217, "symmetry": "B1u (∥ c)", "relative_intensity": 0, "raman_active": false, "kinetic_energy": "Cu 72%, O 16%"}, {"frequency_cm-1": 227, "symmetry": "Ag", "relative_intensity": null, "raman_active": true, "kinetic_energy": "Cu 58%, O 25%, Mo 17%"}, {"frequency_cm-1": 240, "symmetry": "Au", "relative_intensity": null, "raman_active": false, "kinetic_energy": "Cu 69%, O 28%"}, {"frequency_cm-1": 241, "symmetry": "B2u (∥ b)", "relative_intensity": 3, "raman_active": false, "kinetic_energy": "Cu 71%, O 29%"}, {"frequency_cm-1": 244, "symmetry": "B1u (∥ c)", "relative_intensity": 2, "raman_active": false, "kinetic_energy": "Cu 59%, O 34%"}, {"frequency_cm-1": 255, "symmetry": "B3u (∥ a)", "relative_intensity": 2, "raman_active": false, "kinetic_energy": "Cu 66%, O 28%"}, {"frequency_cm-1": 257, "symmetry": "Ag", "relative_intensity": null, "raman_active": true, "kinetic_energy": "Cu 60%, O 35%"}, {"frequency_cm-1": 261, "symmetry": "B2g", "relative_intensity": null, "raman_active": true, "kinetic_energy": "Cu 53%, O 36%"}, {"frequency_cm-1": 267, "symmetry": "B3g", "relative_intensity": null, "raman_active": true, "kinetic_energy": "O 83%"}, {"frequency_cm-1": 268, "symmetry": "B1g", "relative_intensity": null, "raman_active": true, "kinetic_energy": "O 89%"}, {"frequency_cm-1": 276, "symmetry": "Au", "relative_intensity": null, "raman_active": false, "kinetic_energy": "O 83%, Mo 15%"}, {"frequency_cm-1": 278, "symmetry": "B2u (∥ b)", "relative_intensity": 0, "raman_active": false, "kinetic_energy": "O 85%"}, {"frequency_cm-1": 284, "symmetry": "B1g", "relative_intensity": null, "raman_active": true, "kinetic_energy": "O 86%"}, {"frequency_cm-1": 286, "symmetry": "Au", "relative_intensity": null, "raman_active": false, "kinetic_energy": "O 93%"}, {"frequency_cm-1": 288, "symmetry": "Ag", "relative_intensity": null, "raman_active": true, "kinetic_energy": "O 91%"}, {"frequency_cm-1": 290, "symmetry": "B2u (∥ b)", "relative_intensity": 0, "raman_active": false, "kinetic_energy": "O 84%"}, {"frequency_cm-1": 292, "symmetry": "B3u (∥ a)", "relative_intensity": 0, "raman_active": false, "kinetic_energy": "O 89%"}, {"frequency_cm-1": 293, "symmetry": "B3g", "relative_intensity": null, "raman_active": true, "kinetic_energy": "O 63%, Cu 20%, Mo 17%"}, {"frequency_cm-1": 300, "symmetry": "Ag", "relative_intensity": null, "raman_active": true, "kinetic_energy": "O 87%"}, {"frequency_cm-1": 301, "symmetry": "B2u (∥ b)", "relative_intensity": 3, "raman_active": false, "kinetic_energy": "Cu 42%, O 39%, Mo 19%"}, {"frequency_cm-1": 301, "symmetry": "B2g", "relative_intensity": null, "raman_active": true, "kinetic_energy": "O 78%, Mo 15%"}, {"frequency_cm-1": 302, "symmetry": "Au", "relative_intensity": null, "raman_active": false, "kinetic_energy": "Cu 38%, O 37%, Mo 25%"}, {"frequency_cm-1": 303, "symmetry": "B3u (∥ a)", "relative_intensity": 0, "raman_active": false, "kinetic_energy": "O 84%"}, {"frequency_cm-1": 304, "symmetry": "B1g", "relative_intensity": null, "raman_active": true, "kinetic_energy": "Cu 47%, O 43%"}, {"frequency_cm-1": 308, "symmetry": "B3g", "relative_intensity": null, "raman_active": true, "kinetic_energy": "O 52%, Cu 32%, Mo 16%"}, {"frequency_cm-1": 311, "symmetry": "B1u (∥ c)", "relative_intensity": 2, "raman_active": false, "kinetic_energy": "O 84%"}, {"frequency_cm-1": 312, "symmetry": "B3g", "relative_intensity": null, "raman_active": true, "kinetic_energy": "O 67%, Cu 27%"}, {"frequency_cm-1": 314, "symmetry": "B1g", "relative_intensity": null, "raman_active": true, "kinetic_energy": "O 51%, Cu 30%, Mo 19%"}, {"frequency_cm-1": 314, "symmetry": "B1u (∥ c)", "relative_intensity": 1, "raman_active": false, "kinetic_energy": "O 47%, Cu 36%, Mo 16%"}, {"frequency_cm-1": 315, "symmetry": "Au", "relative_intensity": null, "raman_active": false, "kinetic_energy": "O 46%, Cu 39%, Mo 16%"}, {"frequency_cm-1": 317, "symmetry": "Ag", "relative_intensity": null, "raman_active": true, "kinetic_energy": "O 79%, Mo 15%"}, {"frequency_cm-1": 319, "symmetry": "B2g", "relative_intensity": null, "raman_active": true, "kinetic_energy": "O 77%, Cu 17%"}, {"frequency_cm-1": 321, "symmetry": "B2g", "relative_intensity": null, "raman_active": true, "kinetic_energy": "O 83%"}, {"frequency_cm-1": 323, "symmetry": "B3u (∥ a)", "relative_intensity": 0, "raman_active": false, "kinetic_energy": "O 62%, Cu 28%"}, {"frequency_cm-1": 324, "symmetry": "B1u (∥ c)", "relative_intensity": 1, "raman_active": false, "kinetic_energy": "O 86%"}, {"frequency_cm-1": 327, "symmetry": "B2u (∥ b)", "relative_intensity": 5, "raman_active": false, "kinetic_energy": "O 57%, Cu 31%"}, {"frequency_cm-1": 328, "symmetry": "B3g", "relative_intensity": null, "raman_active": true, "kinetic_energy": "O 94%"}, {"frequency_cm-1": 331, "symmetry": "B3u (∥ a)", "relative_intensity": 2, "raman_active": false, "kinetic_energy": "O 74%, Mo 18%"}, {"frequency_cm-1": 331, "symmetry": "B1g", "relative_intensity": null, "raman_active": true, "kinetic_energy": "O 89%"}, {"frequency_cm-1": 339, "symmetry": "Ag", "relative_intensity": null, "raman_active": true, "kinetic_energy": "O 78%, Mo 18%"}, {"frequency_cm-1": 342, "symmetry": "B1u (∥ c)", "relative_intensity": 0, "raman_active": false, "kinetic_energy": "O 68%, Cu 21%"}, {"frequency_cm-1": 346, "symmetry": "B2u (∥ b)", "relative_intensity": 1, "raman_active": false, "kinetic_energy": "O 89%"}, {"frequency_cm-1": 347, "symmetry": "B2g", "relative_intensity": null, "raman_active": true, "kinetic_energy": "O 95%"}, {"frequency_cm-1": 350, "symmetry": "Au", "relative_intensity": null, "raman_active": false, "kinetic_energy": "O 88%"}, {"frequency_cm-1": 350, "symmetry": "B3u (∥ a)", "relative_intensity": 0, "raman_active": false, "kinetic_energy": "Cu 57%, O 32%"}, {"frequency_cm-1": 353, "symmetry": "B1u (∥ c)", "relative_intensity": 3, "raman_active": false, "kinetic_energy": "O 66%, Cu 20%"}, {"frequency_cm-1": 358, "symmetry": "B2g", "relative_intensity": null, "raman_active": true, "kinetic_energy": "O 79%, Mo 18%"}, {"frequency_cm-1": 360, "symmetry": "Ag", "relative_intensity": null, "raman_active": true, "kinetic_energy": "O 79%"}, {"frequency_cm-1": 363, "symmetry": "B3g", "relative_intensity": null, "raman_active": true, "kinetic_energy": "O 92%"}, {"frequency_cm-1": 369, "symmetry": "B3u (∥ a)", "relative_intensity": 1, "raman_active": false, "kinetic_energy": "O 91%"}, {"frequency_cm-1": 371, "symmetry": "Ag", "relative_intensity": null, "raman_active": true, "kinetic_energy": "O 92%"}, {"frequency_cm-1": 371, "symmetry": "B1g", "relative_intensity": null, "raman_active": true, "kinetic_energy": "O 95%"}, {"frequency_cm-1": 372, "symmetry": "B1u (∥ c)", "relative_intensity": 0, "raman_active": false, "kinetic_energy": "O 74%, Cu 16%"}, {"frequency_cm-1": 378, "symmetry": "B2u (∥ b)", "relative_intensity": 0, "raman_active": false, "kinetic_energy": "O 93%"}, {"frequency_cm-1": 380, "symmetry": "Au", "relative_intensity": null, "raman_active": false, "kinetic_energy": "O 93%"}, {"frequency_cm-1": 384, "symmetry": "B2g", "relative_intensity": null, "raman_active": true, "kinetic_energy": "O 89%"}, {"frequency_cm-1": 402, "symmetry": "B1u (∥ c)", "relative_intensity": 4, "raman_active": false, "kinetic_energy": "O 89%"}, {"frequency_cm-1": 409, "symmetry": "B3u (∥ a)", "relative_intensity": 4, "raman_active": false, "kinetic_energy": "O 89%"}, {"frequency_cm-1": 462, "symmetry": "Ag", "relative_intensity": null, "raman_active": true, "kinetic_energy": "O 88%"}, {"frequency_cm-1": 466, "symmetry": "B2g", "relative_intensity": null, "raman_active": true, "kinetic_energy": "O 88%"}, {"frequency_cm-1": 495, "symmetry": "Ag", "relative_intensity": null, "raman_active": true, "kinetic_energy": "O 86%"}, {"frequency_cm-1": 495, "symmetry": "B2g", "relative_intensity": null, "raman_active": true, "kinetic_energy": "O 86%"}, {"frequency_cm-1": 501, "symmetry": "B1u (∥ c)", "relative_intensity": 17, "raman_active": false, "kinetic_energy": "O 86%"}, {"frequency_cm-1": 517, "symmetry": "B3u (∥ a)", "relative_intensity": 5, "raman_active": false, "kinetic_energy": "O 82%, Cu 17%"}, {"frequency_cm-1": 519, "symmetry": "B1u (∥ c)", "relative_intensity": 0, "raman_active": false, "kinetic_energy": "O 78%, Cu 21%"}, {"frequency_cm-1": 519, "symmetry": "B3u (∥ a)", "relative_intensity": 16, "raman_active": false, "kinetic_energy": "O 81%, Cu 18%"}, {"frequency_cm-1": 631, "symmetry": "B3g", "relative_intensity": null, "raman_active": true, "kinetic_energy": "O 95%"}, {"frequency_cm-1": 631, "symmetry": "B1g", "relative_intensity": null, "raman_active": true, "kinetic_energy": "O 95%"}, {"frequency_cm-1": 693, "symmetry": "Au", "relative_intensity": null, "raman_active": false, "kinetic_energy": "O 81%"}, {"frequency_cm-1": 693, "symmetry": "B2u (∥ b)", "relative_intensity": 100, "raman_active": false, "kinetic_energy": "O 81%"}, {"frequency_cm-1": 727, "symmetry": "B3g", "relative_intensity": null, "raman_active": true, "kinetic_energy": "O 81%, Mo 19%", "motion": "stretches Mo–O"}, {"frequency_cm-1": 727, "symmetry": "B1g", "relative_intensity": null, "raman_active": true, "kinetic_energy": "O 81%, Mo 19%", "motion": "stretches Mo–O"}, {"frequency_cm-1": 746, "symmetry": "Au", "relative_intensity": null, "raman_active": false, "kinetic_energy": "O 82%, Mo 16%", "motion": "stretches Mo–O"}, {"frequency_cm-1": 747, "symmetry": "B2u (∥ b)", "relative_intensity": 25, "raman_active": false, "kinetic_energy": "O 82%, Mo 16%", "motion": "stretches Mo–O"}, {"frequency_cm-1": 783, "symmetry": "B2g", "relative_intensity": null, "raman_active": true, "kinetic_energy": "O 84%, Mo 16%", "motion": "stretches Mo–O"}, {"frequency_cm-1": 788, "symmetry": "B1u (∥ c)", "relative_intensity": 2, "raman_active": false, "kinetic_energy": "O 84%, Mo 16%", "motion": "stretches Mo–O"}, {"frequency_cm-1": 791, "symmetry": "Ag", "relative_intensity": null, "raman_active": true, "kinetic_energy": "O 84%, Mo 15%", "motion": "stretches Mo–O"}, {"frequency_cm-1": 792, "symmetry": "B3u (∥ a)", "relative_intensity": 27, "raman_active": false, "kinetic_energy": "O 84%, Mo 16%", "motion": "stretches Mo–O"}, {"frequency_cm-1": 805, "symmetry": "B2u (∥ b)", "relative_intensity": 80, "raman_active": false, "kinetic_energy": "O 82%, Mo 17%", "motion": "stretches Mo–O"}, {"frequency_cm-1": 805, "symmetry": "Au", "relative_intensity": null, "raman_active": false, "kinetic_energy": "O 82%, Mo 17%", "motion": "stretches Mo–O"}, {"frequency_cm-1": 813, "symmetry": "B3g", "relative_intensity": null, "raman_active": true, "kinetic_energy": "O 83%, Mo 17%", "motion": "stretches Mo–O"}, {"frequency_cm-1": 813, "symmetry": "B1g", "relative_intensity": null, "raman_active": true, "kinetic_energy": "O 82%, Mo 18%", "motion": "stretches Mo–O"}, {"frequency_cm-1": 831, "symmetry": "B2g", "relative_intensity": null, "raman_active": true, "kinetic_energy": "O 83%, Mo 17%", "motion": "stretches Mo–O"}, {"frequency_cm-1": 835, "symmetry": "Ag", "relative_intensity": null, "raman_active": true, "kinetic_energy": "O 86%", "motion": "stretches Mo–O"}, {"frequency_cm-1": 836, "symmetry": "B1u (∥ c)", "relative_intensity": 15, "raman_active": false, "kinetic_energy": "O 85%, Mo 15%", "motion": "stretches Mo–O"}, {"frequency_cm-1": 857, "symmetry": "B3u (∥ a)", "relative_intensity": 2, "raman_active": false, "kinetic_energy": "O 89%", "motion": "stretches Mo–O"}, {"frequency_cm-1": 866, "symmetry": "Ag", "relative_intensity": null, "raman_active": true, "kinetic_energy": "O 85%, Mo 15%", "motion": "stretches Mo–O"}, {"frequency_cm-1": 878, "symmetry": "B3u (∥ a)", "relative_intensity": 46, "raman_active": false, "kinetic_energy": "O 84%, Mo 15%", "motion": "stretches Mo–O"}, {"frequency_cm-1": 888, "symmetry": "B1u (∥ c)", "relative_intensity": 55, "raman_active": false, "kinetic_energy": "O 89%", "motion": "stretches Mo–O"}, {"frequency_cm-1": 890, "symmetry": "B3u (∥ a)", "relative_intensity": 26, "raman_active": false, "kinetic_energy": "O 82%, Mo 18%", "motion": "stretches Mo–O"}, {"frequency_cm-1": 891, "symmetry": "B2g", "relative_intensity": null, "raman_active": true, "kinetic_energy": "O 88%", "motion": "stretches Mo–O"}, {"frequency_cm-1": 896, "symmetry": "Ag", "relative_intensity": null, "raman_active": true, "kinetic_energy": "O 82%, Mo 17%", "motion": "stretches Mo–O"}, {"frequency_cm-1": 926, "symmetry": "B1u (∥ c)", "relative_intensity": 17, "raman_active": false, "kinetic_energy": "O 83%, Mo 16%", "motion": "stretches Mo–O"}, {"frequency_cm-1": 929, "symmetry": "B2g", "relative_intensity": null, "raman_active": true, "kinetic_energy": "O 89%", "motion": "stretches Mo–O"}, {"frequency_cm-1": 948, "symmetry": "Ag", "relative_intensity": null, "raman_active": true, "kinetic_energy": "O 91%", "motion": "stretches Mo–O"}, {"frequency_cm-1": 949, "symmetry": "B3u (∥ a)", "relative_intensity": 4, "raman_active": false, "kinetic_energy": "O 92%", "motion": "stretches Mo–O"}, {"frequency_cm-1": 950, "symmetry": "B2g", "relative_intensity": null, "raman_active": true, "kinetic_energy": "O 95%", "motion": "stretches Mo–O"}, {"frequency_cm-1": 950, "symmetry": "B1u (∥ c)", "relative_intensity": 27, "raman_active": false, "kinetic_energy": "O 90%", "motion": "stretches Mo–O"}, {"frequency_cm-1": 955, "symmetry": "B1u (∥ c)", "relative_intensity": 21, "raman_active": false, "kinetic_energy": "O 96%", "motion": "stretches Mo–O"}, {"frequency_cm-1": 961, "symmetry": "Ag", "relative_intensity": null, "raman_active": true, "kinetic_energy": "O 96%", "motion": "stretches Mo–O"}, {"frequency_cm-1": 964, "symmetry": "B3u (∥ a)", "relative_intensity": 12, "raman_active": false, "kinetic_energy": "O 94%", "motion": "stretches Mo–O"}, {"frequency_cm-1": 996, "symmetry": "B2g", "relative_intensity": null, "raman_active": true, "kinetic_energy": "O 86%", "motion": "stretches Mo–O"}]}, "ground_state": {"method": "r²SCAN", "program": "dft", "energy_above_hull_meV_per_atom": 10, "magnetic_order": "antiferromagnetic"}, "notes_on_the_results": {"notes": ["The second strongest line, at 805 cm⁻¹, is 80% as strong as the strongest, so a small error could make them change places.", "The Born charges, as means over directions and each element's atoms, are 2.24 for Cu, 4.32 for Mo and −1.71 for O. A line's dipole needn't follow from the mean Born charges, since their principal values run from 1.47 to 2.76 for Cu and from −4.24 to −0.52 for O.", "The polar mode at 34 cm⁻¹ is so soft that it would need more k-points than we allow.", "The lowest vibration at Γ, at 19 cm⁻¹, is too near zero to tell whether the crystal would distort.", "The remaining notes are on the crystal's structure and ground state.", "Another structure of this formula, one from the Materials Project in space group P-1, lies 7 meV per atom below the crystal.", "In its magnetic order, a distortion shifts atoms by up to 0.01 Å, which is averaged out in the structure that is given.", "Without a U, the gap in r²SCAN of a compound with moments on an open d shell can be several times too narrow."]}, "run_times": {"this_property": ["r²SCAN finite-difference Γ-point phonons with their ground state (56 atoms, 36 k-points, spin-polarised): 3.0 h on 16 vCPUs (AMD EPYC).", "r²SCAN single point with Berry-phase polarisation, 85 runs (56 atoms, 90 k-points, spin-polarised): 2.5 to 6.1 min each on 16 vCPUs, summing to 5.6 h.", "HSE06 single point (56 atoms, 12 k-points, spin-polarised): 5.0 min on 16 vCPUs (AMD EPYC).", "HSE06 DFPT permittivity and Born charges with their ground state (56 atoms, 12 k-points, further k-points of its own for the field's response, spin-polarised): 43 min on 32 vCPUs (AMD EPYC).", "Together these used 162 vCPU-hours."]}}